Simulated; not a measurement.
{"formula": "Nb2SeS3", "space_group": "P3m1", "property": "magnetic moments under pressure", "method": {"name": "r²SCAN+rVV10, from cells of slightly less and more volume with the shape and atoms relaxed, at 0 K", "program": "dft", "known_error": "In our tests of r²SCAN on three strongly magnetic metals, the net moment's fall with pressure was within 12% of the measured one in two of them, but three times too small in YFe₂, and in 29 crystals whose d ln m/d ln V was 1 or more, another meta-GGA found no magnetic order in half, and typically differed by a factor of two in the rest."}, "notes": ["Its molecules, chains or layers are only weakly bound to one another, so the modulus, and any slope per GPa, is rough.", "The remaining notes are on the crystal's structure and ground state.", "r²SCAN+rVV10 can give a metal moments that are too large, or that the real one lacks, and can choose the wrong order."], "caution": "Some of these results are doubtful; see the notes after them.", "structure": {"cell": {"a": 3.377, "c": 12.295}, "sites": [["Nb", "1a", 0, 0, 0], ["Nb", "1a", 0, 0, 0.4853], ["Se", "1b", "1/3", "2/3", 0.6258], ["S", "1b", "1/3", "2/3", 0.3621], ["S", "1c", "2/3", "1/3", 0.1257], ["S", "1c", "2/3", "1/3", 0.8741]], "relaxed_in": "r²SCAN+rVV10", "starting_structure": "a calculated one from the Open Quantum Materials Database"}, "values": {"log_moment_slope_with_log_volume": null, "hydrostatic_bulk_modulus_GPa": 36.7}, "ground_state": {"method": "r²SCAN+rVV10", "program": "dft", "energy_above_hull_meV_per_atom": 11, "magnetic_order": "ferromagnetic", "kind_of_order_is_decided_in_this_method": false}, "notes_on_the_results": {"notes": ["With 2% less and more volume (steps of 0.02 in ln V), and the shape and atoms relaxed, in the same magnetic order, the pressure changes by +0.82 and −0.65 GPa, which is a bulk modulus of 36.7 GPa. Each 1% of volume changes a by 0.12% and c by 0.77%.", "The integral of the spin density's size, which is 0.29 μB per atom, changes by −1.14% when squeezed and by +2.06% when stretched. Those make no single slope, as where the spin state changes. The squeezed side alone gives a d ln m/d ln V of 0.57 and the stretched side 1.03, and neither counts as a result.", "The remaining notes are on the crystal's structure and ground state.", "The magnetic order is undecided, since the lowest states are too close to rank with confidence."]}, "run_times": {"this_property": ["r²SCAN+rVV10 relaxation in a fixed cell, 5 runs (6 atoms, 900 k-points, spin-polarised): from 19 s (3 steps) to 31 s (4 steps) on 16 vCPUs (AMD EPYC), summing to 2.0 min."]}}